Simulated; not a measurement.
{"formula": "Sc2Ru5Si3", "space_group": "Cmc2_1", "property": "plasma frequency and Fermi velocity", "method": {"name": "r²SCAN", "program": "The DFT code and BoltzTraP2 26.3.1", "known_error": "In our tests on 28 metals, its plasma frequencies missed the measured ones by 13% in the median and were mostly too high, most of all in the magnets Fe and FeSn, at 1.7 and 2.6 times the measured."}, "notes": ["BoltzTraP2 interpolated the bands from 330 irreducible k-points. The sums over the Fermi surface are at 300 K, without spin–orbit coupling. The plasma frequency is Drude's, unscreened. All electrons are taken to have one mean free path λ, which isn't calculated. Correlations that make electrons heavier are left out."], "caution": "The crystal's structure or ground state is in some doubt; see the notes after the results.", "structure": {"cell": {"a": 4.055, "b": 23.62, "c": 6.103}, "sites": [["Sc", "4a", 0, 0.0151, 0], ["Sc", "4a", 0, 0.3252, 0.0104], ["Ru", "4a", 0, 0.0985, 0.3485], ["Ru", "4a", 0, 0.2047, 0.2357], ["Ru", "4a", 0, 0.2076, 0.8069], ["Ru", "4a", 0, 0.3733, 0.5054], ["Ru", "4a", 0, 0.4454, 0.1642], ["Si", "4a", 0, 0.1095, 0.7498], ["Si", "4a", 0, 0.2737, 0.5191], ["Si", "4a", 0, 0.4515, 0.7749]], "relaxed_in": "r²SCAN", "starting_structure": "a calculated one from the Alexandria database"}, "values": {"plasma_frequency_eV": 2.17, "rms_fermi_velocity_1e5_m_per_s": 2.05, "resistivity_times_mean_free_path_1e-16_ohm_m2": 22.6, "lowest_plasma_frequency_eV": 1.36, "highest_plasma_frequency_eV": 3.0, "resistivity_times_mean_free_path_along_best_axis_1e-16_ohm_m2": 11.8, "resistivity_times_mean_free_path_along_worst_axis_1e-16_ohm_m2": 51.8}, "ground_state": {"method": "r²SCAN", "program": "dft", "energy_above_hull_meV_per_atom": 84, "magnetic_order": "none"}, "notes_on_the_results": {"notes": ["The plasma frequency is 3.00 eV along a, 1.80 along c and 1.36 along b, with a root mean square of 2.17. On their own k-mesh, these sums have 0.63 states per eV and atom at the Fermi level.", "The resistivity times λ is 11.8 × 10⁻¹⁶ Ω m² along a, 34.5 along c and 51.8 along b, with a harmonic mean of 22.6.", "The remaining notes are on the crystal's structure and ground state.", "The crystal lies 84 meV per atom above another structure of this formula, one built by analogy with a form of Sc₂Ru₅GeSi₂, in space group P4/mbm."]}, "run_times": {"this_property": ["r²SCAN single point with band energies, 5 runs (20 atoms, 160 k-points): from 25 s (bands at 68 k-points) to 72 s (bands at 320 k-points) on 16 vCPUs (AMD EPYC), summing to 4.4 min.", "BoltzTraP2, band interpolation and Boltzmann transport, 3 runs (20 atoms, 10 bands): from 3 s (330 irreducible k-points) to 5 s (170 irreducible k-points) on 4 vCPUs (AMD EPYC), summing to 12 s.", "Together these used 71 vCPU-minutes."]}}